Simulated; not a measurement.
{"formula": "RbPbIO6", "space_group": "P6_322", "property": "Raman spectrum", "method": {"name": "harmonic modes at Γ, from force constants, Born charges and Raman tensors by perturbation theory in r²SCAN, with Placzek's formula for a powder's areas at 532 nm and 300 K, off resonance", "program": "The DFT code, with our own scripts for the modes, their symmetries and their areas", "known_error": "In our tests on 40 insulators, half of 110 measured Raman lines were met within 1.4%, and nine in ten within 7%; the line of largest area was the one that is measured strongest in 8 of 10 crystals (whose spectra we took from memory), and no efficiency was set against a measured one."}, "notes": ["Strongest means of largest area. Widths aren't calculated, and a narrow line may stand taller.", "Only a few kinds of bond are examined in naming a mode's motion, so it may also stretch others.", "The vibrations are calculated without spin–orbit coupling, which can shift them with such heavy atoms.", "Stability away from Γ wasn't calculated.", "The remaining notes are on the crystal's structure and ground state.", "The gap in r²SCAN is typically 20 to 30% too narrow, by our tests."], "caution": "Some of these results are doubtful; see the notes after them.", "structure": {"cell": {"a": 5.469, "c": 12.496}, "sites": [["Rb", "2a", 0, 0, 0], ["Pb", "2c", "1/3", "2/3", 0.25], ["I", "2d", "1/3", "2/3", 0.75], ["O", "12i", 0.039, 0.3994, 0.8387]], "relaxed_in": "r²SCAN", "starting_structure": "a calculated one from the Materials Project"}, "values": {"lines_allowed_by_symmetry": 20, "strongest_line_cm-1": 563, "strongest_line_percent_of_area": 63, "strongest_line_efficiency_1e-9_per_cm_per_sr": 490, "total_efficiency_1e-9_per_cm_per_sr": 780, "lines": [{"frequency_cm-1": 29, "symmetry": "E2", "area_percent_of_strongest": null, "kinetic_energy_and_motion": "Pb 49%, I 29%, O 22%"}, {"frequency_cm-1": 66, "symmetry": "E2", "area_percent_of_strongest": 2, "kinetic_energy_and_motion": "Rb 100%"}, {"frequency_cm-1": 73, "symmetry": "E1", "area_percent_of_strongest": "<1", "kinetic_energy_and_motion": "Rb 83%"}, {"frequency_cm-1": 160, "symmetry": "E1", "area_percent_of_strongest": "<1", "kinetic_energy_and_motion": "O 91%; turns IO₆ groups"}, {"frequency_cm-1": 160, "symmetry": "E2", "area_percent_of_strongest": 12, "kinetic_energy_and_motion": "O 90%; turns IO₆ groups"}, {"frequency_cm-1": 226, "symmetry": "E1", "area_percent_of_strongest": "<1", "kinetic_energy_and_motion": "O 41%, Pb 39%, I 20%"}, {"frequency_cm-1": 226, "symmetry": "E2", "area_percent_of_strongest": 2, "kinetic_energy_and_motion": "O 42%, Pb 39%, I 19%"}, {"frequency_cm-1": 269, "symmetry": "A1", "area_percent_of_strongest": 5, "kinetic_energy_and_motion": "O 100%; bends IO₆ groups"}, {"frequency_cm-1": 312, "symmetry": "E2", "area_percent_of_strongest": 13, "kinetic_energy_and_motion": "O 72%, I 25%; bends IO₆ groups"}, {"frequency_cm-1": 313, "symmetry": "E1", "area_percent_of_strongest": "<1", "kinetic_energy_and_motion": "O 72%, I 25%; bends IO₆ groups"}, {"frequency_cm-1": 425, "symmetry": "E1", "area_percent_of_strongest": "<1", "kinetic_energy_and_motion": "O 93%; bends IO₆ groups"}, {"frequency_cm-1": 426, "symmetry": "E2", "area_percent_of_strongest": "<1", "kinetic_energy_and_motion": "O 93%; bends IO₆ groups"}, {"frequency_cm-1": 495, "symmetry": "E2", "area_percent_of_strongest": "<1", "kinetic_energy_and_motion": "O 87%; bends IO₆ groups"}, {"frequency_cm-1": 496, "symmetry": "E1", "area_percent_of_strongest": "<1", "kinetic_energy_and_motion": "O 88%; bends IO₆ groups"}, {"frequency_cm-1": 563, "symmetry": "A1", "area_percent_of_strongest": 100, "kinetic_energy_and_motion": "O 100%; bends IO₆ groups"}, {"frequency_cm-1": 572, "symmetry": "E2", "area_percent_of_strongest": "<1", "kinetic_energy_and_motion": "O 99%; stretches I–O antisymmetrically"}, {"frequency_cm-1": 573, "symmetry": "E1", "area_percent_of_strongest": "<1", "kinetic_energy_and_motion": "O 99%; stretches I–O antisymmetrically"}, {"frequency_cm-1": 633, "symmetry": "E1", "area_percent_of_strongest": "<1", "kinetic_energy_and_motion": "O 94%; stretches I–O antisymmetrically"}, {"frequency_cm-1": 634, "symmetry": "E2", "area_percent_of_strongest": 9, "kinetic_energy_and_motion": "O 94%; stretches I–O antisymmetrically"}, {"frequency_cm-1": 673, "symmetry": "A1", "area_percent_of_strongest": 14, "kinetic_energy_and_motion": "O 100%; stretches I–O symmetrically"}], "optical_modes_by_where_symmetry_allows_them": {"Raman": "3A1 + 9E2", "infrared": "5A2", "Raman and infrared": "8E1", "neither Raman nor infrared": "5B1 + 4B2"}, "mean_electronic_permittivity": 3.2}, "ground_state": {"method": "r²SCAN", "program": "dft", "energy_above_hull_meV_per_atom": 33, "magnetic_order": "none"}, "notes_on_the_results": {"notes": ["Its lines under 50 cm⁻¹ aren't counted among the strongest, in the shares or in the efficiencies. They lie close to the laser's own line, and their areas go nearly as the inverse square of an unsure frequency. As calculated, and in percent of the strongest line above 50 cm⁻¹, the area is under 1 at 29 cm⁻¹.", "In the vibration at 563 cm⁻¹, with the largest move of an atom taken as 0.1 Å, the first-order changes of length include +0.10 Å for Pb–O (2.18 Å long) and −0.06 Å for Rb–O (2.90 Å long).", "With a least direct gap of only 2.19 eV in r²SCAN, the Raman strengths are rough, and in our test a gap of 1.2 eV gave ZnO the wrong strongest line. They grow fast as a gap narrows, so any error in the gap shows in them, and a laser of 2.33 eV that is near the real gap, or above it, gives other strengths, by resonance.", "Polar modes are given at their transverse frequencies, with only the Raman area that is scattered within about 15 cm⁻¹ of those. Their longitudinal and oblique waves scatter at other frequencies, up to 686 cm⁻¹, and are left out of the lines, the total and the shares."]}, "run_times": {"this_property": ["r²SCAN DFPT Γ-point phonons, permittivity and Born charges with their ground state (18 atoms, 75 k-points, further k-points of its own for the field's response): 66 s on 16 vCPUs (AMD EPYC).", "r²SCAN DFPT Raman tensors and χ⁽²⁾ with their ground state (18 atoms, 50 k-points, further k-points of its own for the field's response): 89 s on 16 vCPUs (AMD EPYC).", "Together these used 41 vCPU-minutes."]}}